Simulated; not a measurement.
{"formula": "SrBiO3", "space_group": "R3", "property": "orbital make-up of the electronic states", "method": {"name": "r²SCAN, with Löwdin's projections of the states", "program": "our DFT code", "known_error": "In our tests on 61 crystals, our DFT code and VASP agreed within 0.05 eV on a centre and 1 point on a share nine times in ten, but another choice of orbitals often changes a share by 10 to 60% of itself, and typically moves a centre by 0.1 eV, or by 0.3 for an early metal's d and 0.7 for a metal's p."}, "notes": ["Our DFT code projects the states on free atoms' orbitals, made orthogonal by Löwdin's method, and our own script averages over energy, so counts and shares are approximate.", "A shell's centre is the mean energy of the middle 80% of its filled states, over all its element's atoms, and its marks are the means around their 10% and 90% points. Its count includes its share of the bonds, so a formally empty shell has one too.", "What a shell has below the lowest energy that is counted, as in the 2s bands of N, O and F, is left out, so its count can be short.", "Energies are from the valence-band top, and states are counted down to −12 eV, or −17 for Bi 6s. A shell may have gaps between its marks, so its centre is a mean and needn't be a level. Weight in a distant band can pull a mark far out, and the centre too.", "The shares of the highest filled and the lowest empty state are means over any states that are degenerate with them. Those within 0.3 eV can differ, since a flatter band nearby can outweigh that state.", "The rest of the states lies in shells that aren't named, such as most elements' outer s, or in no orbital, as between the atoms. Most metals' empty p shells aren't projected on, so their neighbours' counts and shares take in part of that weight.", "The empty d shell of Sr is projected on for the shares, and not for the counts.", "The d shell of Sr is wide enough to take in part of the neighbours' states, so its weight in the filled states can be too high.", "These states are calculated without spin–orbit coupling, which would split Bi 6p.", "The remaining notes are on the crystal's structure and ground state.", "The gap in r²SCAN is typically 20 to 30% too narrow, by our tests."], "values": {"filled_shells": {"Bi 6s": {"electrons_per_atom": 1.4, "centre_eV": -8.77, "lower_mark_eV": -9.9, "upper_mark_eV": -2.7}, "Bi 6p": {"electrons_per_atom": 1.2, "centre_eV": -3.83, "lower_mark_eV": -4.6, "upper_mark_eV": -2.5}, "O 2p": {"electrons_per_atom": 5.1, "centre_eV": -2.22, "lower_mark_eV": -4.6, "upper_mark_eV": -1.0}}, "shares_within_0.3_eV_of_the_valence_band_top_percent": {"O 2p": 77, "Bi 6s": 16, "Sr 4d": 3, "the rest": 4}, "shares_within_0.3_eV_of_the_conduction_band_bottom_percent": {"O 2p": 56, "Bi 6s": 30, "Sr 4d": 5, "Bi 6p": 2, "the rest": 7}, "shares_of_the_highest_filled_state_percent": {"O 2p": 77, "Bi 6s": 17, "Sr 4d": 2, "Bi 6p": 1, "the rest": 3}, "shares_of_the_lowest_empty_state_percent": {"O 2p": 53, "Bi 6s": 29, "Sr 4d": 10, "Bi 6p": 2, "the rest": 6}}, "structure": {"cell": {"a": 6.001, "c": 15.801}, "sites": [["Sr", "3a", 0, 0, 0], ["Sr", "3a", 0, 0, 0.2686], ["Bi", "3a", 0, 0, 0.4842], ["Bi", "3a", 0, 0, 0.7834], ["O", "9b", 0.0628, 0.388, 0.066], ["O", "9b", 0.068, 0.7305, 0.55]], "relaxed_in": "r²SCAN", "starting_structure": "a calculated one from the Alexandria database"}, "ground_state": {"method": "r²SCAN", "program": "our DFT code", "energy_above_hull_meV_per_atom": 39, "magnetic_order": "none"}, "notes_on_the_results": {"notes": ["The remaining notes are on the crystal's structure and ground state.", "The crystal lies 39 meV per atom above another structure of this formula, a measured one (COD 1008815) in space group P2_1/c."]}, "run_times": {"this_property": ["Our DFT code, r²SCAN single point with density of states, 2 runs (10 atoms, 5×5×5 k-mesh, 11×11×11 k-mesh for the density of states): 16 to 18 s each on 16 vCPUs (AMD EPYC).", "Of these, the runs added for the analysis of the shells (methods run: r²SCAN) used 4.3 vCPU-minutes.", "Of these, the runs added for the analysis of the band edges (methods run: r²SCAN) used 4.8 vCPU-minutes.", "A calculation may also rest on runs that weren't added for it."]}}